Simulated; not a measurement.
{"formula": "PdSe2", "space_group": "Pbca", "property": "relaxed structure and ground state", "method": {"name": "PBE", "program": "VASP 6.6.1", "in_general": "The crystal is relaxed with density functional theory in VASP, a plane-wave PAW code, using PBE, a GGA functional, with spin. DFT starts from a learned potential's guess (PET-MAD or PET-OMat) where that lies near the starting structure, and from the starting structure too where the guess goes far. A few collinear magnetic orders are tried wherever a moment survives, and the relaxation keeps the starting symmetry unless such an order lowers it. All this is at 0 K, for perfectly ordered crystals, without zero-point energy, spin–orbit coupling, a Hubbard U or long-range dispersion forces. VASP gives the energies, forces and stresses, and our own optimiser moves the atoms and the cell, with the stress corrected for the finite cutoff."}, "values": {"volume_Å3_per_atom": 24.9, "density_g_per_cm3": 5.88, "formation_energy_eV_per_atom": -0.288, "band_gap_eV": 0.54, "least_direct_gap_eV": 0.98, "magnetic_order": "none"}, "structure": {"cell": {"a": 5.778, "b": 5.933, "c": 8.716}, "sites": [["Pd", "4a", 0, 0, 0], ["Se", "8c", 0.1114, 0.1197, 0.4154]], "relaxed_in": "PBE", "starting_structure": "a measured one from the Crystallography Open Database", "before_relaxation": {"space_group": "Pbca", "cell": {"a": 5.72, "b": 5.8, "c": 7.67}, "sites": [["Pd", "4a", 0, 0, 0], ["Se", "8c", 0.11, 0.12, 0.41]]}}, "measured": ["Measured at an unlisted temperature: a = 5.720 Å, b = 5.800 Å and c = 7.670 Å (Naturwissenschaften 44, 229, 1957; COD 1539273). The relaxed volume is 17.4% larger. In the measured cell, the relaxed fractional coordinates put every atom within 0.05 Å of its measured place."], "notes_on_the_results": {"notes": ["Relaxed PdSe₂: space group Pbca, 12 atoms in the primitive cell, 24.90 Å³ per atom, 5.88 g/cm³", "Neighbours: Pd has 4 Se (2 at 2.46 and 2 at 2.47 Å) [PdSe₄ square, angles 86 to 94°]. Se has 1 Se at 2.42 Å and 2 Pd at 2.46 and 2.47 Å.", "The strongest bonds, judged by their lengths, form layers, and the shortest contact between those is Pd–Se at 3.75 Å.", "Formation energy: −0.288 eV per atom, from fcc Pd (space group Fm-3m, ferromagnetic in PBE, unlike the real metal) and trigonal Se (space group P3_121).", "Magnetism: no moments survive from a start with parallel spins.", "Band gap (PBE): 0.54 eV, indirect, from Γ to a point near k = (0.33, 0.43, 0). The least direct gap is 0.98 eV, at a point near k = (0.29, 0, 0). Here k is in the reciprocal axes of the conventional cell."]}, "run_times": {"this_calculation": ["VASP, PBE single point, 2 runs (12 atoms): 37 s (24 k-points, spin-polarised, light settings) and 63 s (64 k-points) on 16 vCPUs (AMD EPYC).", "The learned potential PET-OMat, finite-difference Hessian to precondition DFT's relaxation, 3 runs (12 atoms): 10 to 11 s each on 4 vCPUs (AMD EPYC), summing to 32 s.", "VASP, PBE relaxation, 3 runs (12 atoms): from 97 s (36 k-points, 3 steps) to 4.5 min (36 k-points, 7 steps) on 16 vCPUs (AMD EPYC), summing to 8.9 min.", "VASP, PBE single point with band energies (12 atoms, 72 k-points, bands at 149 k-points): 3.6 min on 16 vCPUs (Intel Xeon).", "Together these used 3.8 vCPU-hours."]}}